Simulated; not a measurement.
{"formula": "La2Pd3", "space_group": "Cmce", "property": "electric field gradients and quadrupole couplings", "method": {"name": "r²SCAN", "program": "our DFT code", "known_error": "In our tests on 74 crystals, 83 quadrupole couplings of various elements lay typically 10% from the measured ones, and within 25% four times in five, though small ones can be far off."}, "notes": ["The gradients are for atoms at rest. Vzz is the tensor's principal value of largest size. A coupling is the size of eQVzz/h, for the isotope's tabulated quadrupole moment Q (Stone, IAEA, INDC(NDS)-0833, 2021). A site's number counts its element's sites in the structure's order."], "caution": "Some of these results are doubtful; see the notes after them.", "values": {"sites": {"La": {"Vzz_1e21_V_per_m2": -5.11, "asymmetry": 0.79, "Vzz_axis": "at 72° to its shortest bond (to Pd)", "isotope": "139La", "quadrupole_coupling_size_MHz": 25.4, "highest_NQR_line_MHz": 5.09}, "Pd1": {"Vzz_1e21_V_per_m2": -12.9, "asymmetry": 0.4, "isotope": "105Pd", "quadrupole_coupling_size_MHz": 206, "highest_NQR_line_MHz": 59.9}, "Pd2": {"Vzz_1e21_V_per_m2": 15.5, "asymmetry": 0.6, "isotope": "105Pd", "quadrupole_coupling_size_MHz": 247, "highest_NQR_line_MHz": 69.8}}}, "structure": {"cell": {"a": 5.574, "b": 9.296, "c": 8.754}, "sites": [["La", "8f", 0, 0.1558, 0.4045], ["Pd", "4a", 0, 0, 0], ["Pd", "8e", 0.25, 0.3992, 0.25]], "relaxed_in": "r²SCAN", "starting_structure": "a calculated one from the Alexandria database"}, "ground_state": {"method": "r²SCAN", "program": "our DFT code", "energy_above_hull_meV_per_atom": 72, "magnetic_order": "none"}, "notes_on_the_results": {"notes": ["The gradient at Pd1 and Pd2 is what is left of large parts that cancel. In our repeats of gradients over 0.3 × 10²¹ V/m² that passed our other checks, our DFT code's and VASP's sizes differed by over a quarter at 3 of 36 sites of Pd and 12 of 55 of Pt.", "At Pd1 and Pd2, a coarser mesh of k-points may change the gradient by up to a quarter, or by 0.04 × 10²¹ V/m² where it is small."]}, "run_times": {"this_property": ["Our DFT code, r²SCAN single point with electric field gradients, 2 runs (10 atoms): 15 s (864 k-points) and 31 s (2,048 k-points) on 16 vCPUs (AMD EPYC)."]}}